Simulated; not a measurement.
{"formula": "CsThSe2", "space_group": "P6_3/mmc", "property": "relaxed structure and formation energy", "method": {"name": "r²SCAN+rVV10", "program": "our DFT code"}, "notes": ["A learned potential took the relaxation's first steps, and DFT finished it. No distortion of lower symmetry was looked for, except any that an order of spins or orbitals brings, so the crystal may be unstable against one.", "The values with spin–orbit coupling rest on a further run, with no atom moved. All the others leave it out. In our tests on ThN and ThTe, the coupling raised the formation energy by 0.01 eV per atom in our DFT code, but by 0.06 and 0.03 in VASP.", "The hull is built from a list of measured and predicted phases of these elements, in the same method. Most of those were relaxed by a learned potential and then loosely by DFT, which in a few left the potential's cell as it was.", "In our tests the cohesive energies of Th to Cm missed by up to 1 eV per atom.", "The states at the Fermi level are averaged over about 0.1 eV.", "The formation energy is relative to bcc Cs, fcc Th and trigonal Se.", "Our list of phases has no other structure of this formula, so none was compared.", "Thorium has no stable isotope, so this crystal is radioactive."], "values": {"formation_energy_eV_per_atom": -1.778, "energy_above_hull_meV_per_atom": 31, "cohesive_energy_eV_per_atom": 4.91, "band_gap_eV": 0.0, "states_at_fermi_level_per_eV_per_atom": 0.68, "unenhanced_sommerfeld_coefficient_mJ_per_K2_per_mol_of_atoms": 1.61, "density_g_per_cm3": 6.56, "volume_Å3_per_atom": 33.08, "magnetic_order": "none", "formation_energy_with_spin_orbit_eV_per_atom": -1.777, "band_gap_with_spin_orbit_eV": 0.0, "states_at_fermi_level_with_spin_orbit_per_eV_per_atom": 0.67, "dimensions_of_bonding": 3, "is_polar": false, "nearest_neighbours_Å": {"Th–Se": 2.98, "Cs–Se": 3.54}, "neighbours": {"Cs": "6 Se at 3.54 Å [CsSe₆ trigonal prism]", "Th": "6 Se at 2.98 Å [ThSe₆ octahedron]", "Se": "3 Th at 2.98 Å and 3 Cs at 3.54 Å"}, "lowest_mixture_of_other_formulas": [{"formula": "Cs2ThSe3", "space_group": "C2/m", "share_of_atoms": 0.6, "formation_energy_eV_per_atom": -1.822, "structure_is_from": "Alexandria"}, {"formula": "CsTh3Se4", "space_group": "P6_3/mmc", "share_of_atoms": 0.4, "formation_energy_eV_per_atom": -1.79, "structure_is_by_analogy": true}], "energy_above_that_mixture_meV_per_atom": 31}, "structure": {"cell": {"a": 4.243, "c": 16.976}, "sites": [["Cs", "2c", "1/3", "2/3", 0.25], ["Th", "2a", 0, 0, 0], ["Se", "4f", "1/3", "2/3", 0.5996]], "relaxed_in": "r²SCAN+rVV10", "before_relaxation": {"source": "a calculated one from the Alexandria database", "space_group": "P6_3/mmc", "cell": {"a": 4.285, "c": 17.134}, "sites": [["Cs", "2c", "1/3", "2/3", 0.25], ["Th", "2a", 0, 0, 0], ["Se", "4f", "1/3", "2/3", 0.5984]]}}, "notes_on_the_results": {"notes": ["Through its 6 Se, Th shares edges with 6 Th. That count leaves out Cs.", "The relaxed crystal is itself among the listed phases, one from Alexandria.", "No lower state came from starting with parallel or opposed spins."], "on_the_method": {"known_error": "On compounds with a large volume per atom in our tests, it missed measured formation enthalpies by 0.06 eV per atom and volumes by 1.7% on average. Its competing phases and elements may have used any of our builds. Put on one zero, their energies agreed within 0.13 meV per atom in nine of ten, but about one magnetic run in fifty ended in another state."}}, "run_times": {"relaxation_and_ground_state": ["The learned potential PET-MAD, first guess at the structure, which DFT may not use (8 atoms): 11 s on 4 vCPUs (AMD EPYC).", "Our DFT code, r²SCAN+rVV10 single point, 7 runs (8 atoms): from 14 s (300 k-points, light settings) to 33 s (243 k-points, spin-polarised, light settings) on 4 vCPUs (Intel Xeon), summing to 2.5 min.", "Our DFT code, r²SCAN+rVV10 single point, 4 runs (spin-polarised, light settings): from 11 s (8 atoms, 243 k-points) to 65 s (32 atoms, 108 k-points) on 16 vCPUs (Intel Xeon), summing to 2.0 min.", "Our DFT code, r²SCAN+rVV10 relaxation (8 atoms, 243 k-points, 5 steps): 9 s on 16 vCPUs (Intel Xeon).", "Our DFT code, r²SCAN+rVV10 single point with band energies (8 atoms, 243 k-points, bands at 96 k-points): 11 s on 16 vCPUs (Intel Xeon).", "Our DFT code, r²SCAN+rVV10 single point with density of states (8 atoms, 98 k-points, 784-point k-mesh for the density of states): 33 s on 4 vCPUs (Intel Xeon).", "Our DFT code, r²SCAN+rVV10+SOC single point with density of states (8 atoms, 98 k-points, 784-point k-mesh for the density of states): 31 s on 16 vCPUs (Intel Xeon).", "Together these used 58 vCPU-minutes."]}}